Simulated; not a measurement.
{"formula": "Cs2ReBr5F", "space_group": "I4mm", "property": "altermagnetism and spin splitting", "method": {"name": "r²SCAN+rVV10", "program": "dft", "known_error": "Its classing of a given order agreed with a second analysis for all 137 antiferromagnets in our tests, so it is as sure as the calculated order and structure."}, "notes": ["The values leave out spin–orbit coupling.", "The remaining notes are on the crystal's structure and ground state.", "Without a U, the gap in r²SCAN+rVV10 of a compound with moments on an open d shell can be several times too narrow.", "The magnetic orders were compared without spin–orbit coupling, which is strong on Re, and can change which is lowest.", "r²SCAN+rVV10 can choose the wrong magnetic order, or give one to a crystal that really has none."], "structure": {"cell": {"a": 7.436, "c": 10.583}, "sites": [["Cs", "4b", 0, 0.5, 0], ["Re", "2a", 0, 0, 0.2474], ["Br", "2a", 0, 0, 0.0095], ["Br", "8c", 0.2399, 0.2399, 0.2512], ["F", "2a", 0, 0, 0.4314]], "relaxed_in": "r²SCAN+rVV10", "starting_structure": "a calculated one from the Alexandria database"}, "values": {"is_altermagnet": false, "largest_spin_moment_within_a_sphere_μB": 1.33}, "ground_state": {"method": "r²SCAN+rVV10", "program": "dft", "energy_above_hull_meV_per_atom": 32, "magnetic_order": "antiferromagnetic"}, "notes_on_the_results": {"notes": ["In the calculated order, spins are opposed in all of the Re–Re pairs at 7.44 Å and in half at 7.46 Å. The real crystal's pattern can be another.", "It isn't an altermagnet, since a translation takes one spin's atoms to the other's, which makes the two spins' bands the same at every k-point. None of the orders that were searched is one."]}}